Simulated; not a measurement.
{"formula": "Fe3Al", "space_group": "Pm-3m", "property": "orbital make-up of the electronic states", "method": {"name": "r²SCAN, with Löwdin's projections of the states", "program": "our DFT code", "known_error": "In our tests on 61 crystals, our DFT code and VASP agreed within 0.05 eV on a centre and 1 point on a share nine times in ten, but another choice of orbitals often changes a share by 10 to 60% of itself, and typically moves a centre by 0.1 eV, or by 0.3 for an early metal's d and 0.7 for a metal's p."}, "notes": ["Our DFT code projects the states on free atoms' orbitals, made orthogonal by Löwdin's method, and our own script averages over energy, so counts and shares are approximate.", "A shell's centre is the mean energy of the middle 80% of its filled states, over all its element's atoms, and its marks are the means around their 10% and 90% points. Its count includes its share of the bonds, so a formally empty shell has one too.", "Energies are from the Fermi level, and states are counted down to −12 eV, or −17 for Al 3p. A shell may have gaps between its marks, so its centre is a mean and needn't be a level. Weight in a distant band can pull a mark far out, and the centre too.", "Densities of states are of both spins, and are converged to about 5%, except beside narrow peaks and in dips. Those at the Fermi level are averaged over about 0.1 eV, so beside a steep edge they take in its tail.", "The rest of the states lies in shells that aren't named, such as most elements' outer s, or in no orbital, as between the atoms. Most metals' empty p shells aren't projected on, so their neighbours' counts and shares take in part of that weight.", "The remaining notes are on the crystal's structure and ground state.", "r²SCAN puts the magnetic metals Cr, Fe and Co too low in energy beside many of their compounds, so one that has been made can seem unstable, most of all where that element is among its competing phases.", "r²SCAN can give a metal moments that are too large, or that the real one lacks, and can choose the wrong order."], "caution": "The crystal's structure or ground state is in some doubt; see the notes after the results.", "values": {"filled_shells": {"Fe 3d": {"electrons_per_atom": 6.8, "centre_eV": -2.65, "lower_mark_eV": -4.6, "upper_mark_eV": -0.9}, "Al 3p": {"electrons_per_atom": 2.6, "centre_eV": -3.96, "lower_mark_eV": -6.9, "upper_mark_eV": -1.3}}, "states_at_the_fermi_level_per_eV_per_atom": 0.38, "mean_states_per_eV_per_atom_in_ranges_from_the_fermi_level": {"−1.5 to 0 eV": 0.82, "−0.3 to 0 eV": 0.41, "0 to 0.3 eV": 0.33, "0 to 1.5 eV": 0.76}, "shares_at_the_fermi_level_percent": {"Fe 3d": 72, "Al 3p": 18, "the rest": 10}, "states_at_the_fermi_level_per_eV_per_atom_of_its_element": {"Fe 3d": 0.37, "Al 3p": 0.28}}, "structure": {"cell": {"a": 3.643}, "sites": [["Fe", "3c", 0, 0.5, 0.5], ["Al", "1a", 0, 0, 0]], "relaxed_in": "r²SCAN", "starting_structure": "a calculated one from the Open Quantum Materials Database"}, "ground_state": {"method": "r²SCAN", "program": "our DFT code", "energy_above_hull_meV_per_atom": 12, "magnetic_order": "ferromagnetic"}, "notes_on_the_results": {"notes": ["Within 1.5 eV of the Fermi level the density of states, per eV and atom and averaged over about 0.1 eV, is highest (1.29) at +1.40 eV. Within 1.5 eV of the Fermi level it is lowest (0.32) at +0.15 eV.", "The remaining notes are on the crystal's structure and ground state.", "The crystal lies 12 meV per atom above another structure of this formula, one from our own calculations in space group R-3m."]}, "run_times": {"this_property": ["Our DFT code, r²SCAN single point with density of states (4 atoms, 10×10×10 k-mesh, 18×18×18 k-mesh for the density of states, spin-polarised): 19 s on 4 vCPUs (AMD EPYC)."]}}